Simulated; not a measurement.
{"molecule": "cyclohexene", "what": "How cyclohexene ionises, takes up an electron and breaks into ions, in the gas", "formula": "C6H10", "smiles": "C1=CCCCC1", "about": "Each species is calculated as one molecule in vacuum, in its lowest form found. Molecules are chosen to fill series, and some have never been made.", "series": ["The ions of unsaturated hydrocarbons, in the gas", "Ions by the loss of H from unsaturated hydrocarbons, in the gas"], "method": {"program": "PySCF 2.15.1, with density fitting. Our own code converges most of its orbitals, by direct minimisation, moves the atoms, and does some of its sums in a faster order.", "structures": "Relaxed in ωB97X-D3(BJ) and def2-TZVP (def2-SVP on C and H past 12 atoms), with core potentials beyond Kr, and with diffuse s and p functions for an anion. Differences of its forces gave the harmonic vibrations. Hirshfeld's charges and spins rest on spherical, spin-restricted Hartree–Fock atoms in their ground configurations, with fractional fillings.", "search": "A neutral's shapes, conformers and spins were searched with the learned potential OrbMol-v2, and then with DFT. Each ion was relaxed in its likely spins, first in def2-SVP, from the neutral's structure, from forms that the potential proposed and, with up to 8 atoms, from stretched and bent ones. It's the lowest form that any start reached, even if its bonds changed. Other isomers weren't searched for, and may lie lower.", "energies": "Differences of single points on those structures, with all electrons and scalar relativity (X2C), in x2c-TZVPPall with diffuse s, p and d functions (on H, x2c-TZVPall with a diffuse s). Each electronic state is the lowest found in ωB97X-D3(BJ), and the other methods start from it. Open shells are unrestricted, and so is a singlet where that was found to lower it. The main method is ωB97M-V, whose VV10 term is added after convergence, and B2GP-PLYP is a double hybrid. Each species has the spin that is lowest in ωB97M-V, unless all three other functionals put another lower. PBE0, and r²SCAN more so, tend to spread a hole or an extra electron too widely, which makes such ions too stable. An anion counts only if it holds its electron, in ωB97M-V and at its own structure, since the energy of one that doesn't depends on the basis.", "CCSD(T)": "On BHandHLYP's determinant of the same state, in x2c-QZVPPall with diffuse s to f functions (on H, x2c-TZVPPall with diffuse s and p). The empty orbitals are cut to the natural ones with fillings over about 10⁻⁴, and MP2 adds the rest. The valence is correlated, with the outer core of groups 1 to 12 and the filled d shell of groups 13 and 14. It isn't extrapolated to a complete basis.", "shared_terms": "Every method's value includes the same spin–orbit shift, from two-component X2C with Boettger's screening, in a split-valence basis, with 30% exact and 70% non-collinear Slater exchange, whose spin part is scaled where a transition metal's spin would otherwise change. In tests that scaling itself lowered a state by up to 0.14 eV (2% of an ionisation energy), and which states had it isn't recorded. The shift can also miss much of a degenerate level's lowering, which matters most in small radicals of heavy metals. Adiabatic values and thresholds are for 0 K, with the same unscaled zero-point energies. Vertical ones have none. An affinity is positive where the anion lies below the neutral."}, "checks_against_measurements": ["On 58 measured vertical ionisation energies of main-group molecules (all closed-shell, and mostly halides, hydrides and organics), ωB97M-V is off by a mean of 0.14 eV (1.3%), which passes the limit of 3% that was set beforehand, as do its trends. Its mean signed error is -0.7%, and its largest is 0.64 eV. Its differences between related molecules are 8% off, and 123 of the 123 that are clearly not zero have the right sign. The other methods' mean errors are PBE0-D3(BJ) 2.6% on 58, r²SCAN-D4 3.9% on 58, B2GP-PLYP-D3(BJ) 1.5% on 58, CCSD(T) 0.8% on 57.", "On 34 measured adiabatic ionisation energies of main-group molecules (mostly small hydrides, halides and alkyls, and none of Ga, In, Sn or Zn), ωB97M-V is off by a mean of 0.16 eV (1.6%), which passes the limit of 3% that was set beforehand, as do its trends. Its mean signed error is -1.5%, and its largest is 0.49 eV. Its differences between related molecules are 6% off, and 62 of the 63 that are clearly not zero have the right sign. The other methods' mean errors are PBE0-D3(BJ) 2.0% on 52, r²SCAN-D4 2.6% on 52, B2GP-PLYP-D3(BJ) 1.4% on 52, CCSD(T) 0.7% on 52. Cases that ωB97M-V was probably fitted to don't count for it.", "On 16 measured thresholds of dissociative ionisation (of halomethanes, three hydrides and three carbonyls), ωB97M-V is off by a mean of 0.25 eV (2.1%), which passes the limit of 3% that was set beforehand, as do its trends. Its mean signed error is -2.1%, and its largest is 0.86 eV. Its differences between related molecules are 8% off, and 20 of the 21 that are clearly not zero have the right sign. The other methods' mean errors are PBE0-D3(BJ) 0.8% on 16, r²SCAN-D4 2.1% on 16, B2GP-PLYP-D3(BJ) 4.0% on 16, CCSD(T) 1.0% on 14.", "Vertical affinities and the other thresholds have no check of their own."], "check_of_the_search": "120 of these molecules, of up to 25 atoms, were drawn at random and calculated again from other starts, with twice the search. Of 63 main-group ones, 59 kept their ionisation energies and adiabatic affinity within 0.05 eV (about 0.5% of an ionisation energy), and in 1 a value changed by over 0.2 eV or only one search found the ion. Of 57 with a transition metal, 54 kept their ionisation energies and adiabatic affinity within 0.05 eV (about 0.5% of an ionisation energy), and in none a value changed by over 0.2 eV or only one search found the ion.", "check_in_a_second_code": "Psi4 1.11 repeated ωB97M-V's single points for 56 small molecules drawn at random, from its own first guess and with no search for the electronic state. Of 99 adiabatic ionisation energies and affinities, 88 agree within 0.02 eV (about 0.2% of an ionisation energy, or 1% of an affinity), and 9 differ by over 0.1 eV. In 8 of those Psi4's total energies are the higher, as they would be if it stopped in a higher state. The median difference is 0.3 meV. ", "ionisation": {"vertical_ionisation_energy": {"eV": {"ωB97M-V": 8.99, "PBE0-D3(BJ)": 8.89, "r²SCAN-D4": 8.8, "B2GP-PLYP-D3(BJ)": 9.07, "CCSD(T)": 9.27}, "agreement": "They agree on its sign, and span 0.47 eV (5% of ωB97M-V's).", "of_which_eV": {"spin–orbit": 0.0}}, "adiabatic_ionisation_energy": {"eV": {"ωB97M-V": 8.63, "PBE0-D3(BJ)": 8.52, "r²SCAN-D4": 8.43, "B2GP-PLYP-D3(BJ)": 8.72, "CCSD(T)": 8.92}, "agreement": "They agree on its sign, and span 0.49 eV (6% of ωB97M-V's).", "of_which_eV": {"zero-point": -0.09, "spin–orbit": 0.0}}, "the_ion's_relaxation_from_the_neutral's_structure_in_ωB97M-V_eV": -0.27, "the_orbital_that_is_emptied_in_ωB97M-V": {"percent_on": {"C 2p": 86, "H 1s": 13}, "rms_radius_Å": 1.6, "without_that_electron_it_is_a": "doublet"}}, "attachment": {"notes": ["At the neutral's structure, cyclohexene⁻ isn't bound in these calculations, so no vertical affinity is given.", "No form of cyclohexene⁻ was found that holds its electron and lies less than 1 eV above cyclohexene, in ωB97X-D3(BJ) and without zero-point energy."]}, "breaking": {"a_threshold_is": "The least energy that an electron has to bring, for two parts at rest in their lowest forms. An ion can appear later than that, since no barrier or rate of breaking is calculated, and attachment happens only at the molecule's resonances, which aren't calculated either. A negative threshold means that the step gives out energy. To break a bond into neutrals or an ion pair, an electron usually has to excite the molecule first, which can take several eV more than the energy given. Only the breaks that are listed were calculated, and another, such as one within a ligand or the loss of H2 or HX, may need less.", "breaks": [{"parts": [{"species": "C6H9 (SMILES [CH]1C=CCCC1)", "spins": {"C6H9 (SMILES [CH]1C=CCCC1)": "doublet", "C6H9⁺ (from the SMILES [CH]1C=CCCC1)": "singlet", "C6H9⁻ (from the SMILES [CH]1C=CCCC1)": "singlet"}, "in_ωB97M-V_eV": {"adiabatic ionisation energy": 6.89, "adiabatic electron affinity": 0.2}}, {"species": "H", "name": "hydrogen atom", "spins": {"H": "doublet", "H⁺": "singlet", "H⁻": "singlet"}, "in_ωB97M-V_eV": {"adiabatic ionisation energy": 13.45, "adiabatic electron affinity": 0.76}}], "thresholds": [{"bond dissociation energy at 0 K": "cyclohexene → C6H9 (SMILES [CH]1C=CCCC1) + H", "eV": {"ωB97M-V": 3.53, "PBE0-D3(BJ)": 3.34, "r²SCAN-D4": 3.24, "B2GP-PLYP-D3(BJ)": 3.49, "CCSD(T)": 3.57}, "agreement": "They agree on its sign, and span 0.33 eV (9% of ωB97M-V's).", "of_which_eV": {"zero-point": -0.38, "spin–orbit": 0.0}}, {"dissociative ionisation": "e⁻ + cyclohexene → C6H9⁺ (from the SMILES [CH]1C=CCCC1) + H + 2 e⁻", "eV": {"ωB97M-V": 10.42, "PBE0-D3(BJ)": 10.33, "r²SCAN-D4": 10.3, "B2GP-PLYP-D3(BJ)": 10.36, "CCSD(T)": 10.6}, "agreement": "They agree on its sign, and span 0.30 eV (3% of ωB97M-V's).", "of_which_eV": {"zero-point": -0.35, "spin–orbit": 0.0}, "dissociation_energy_of_cyclohexene⁺_into_these_in_ωB97M-V_eV": 1.79}, {"dissociative ionisation": "e⁻ + cyclohexene → C6H9 (SMILES [CH]1C=CCCC1) + H⁺ + 2 e⁻", "eV": {"ωB97M-V": 16.98, "PBE0-D3(BJ)": 16.98, "r²SCAN-D4": 16.85, "B2GP-PLYP-D3(BJ)": 17.07, "CCSD(T)": 17.17}, "agreement": "They agree on its sign, and span 0.32 eV (2% of ωB97M-V's).", "of_which_eV": {"zero-point": -0.38, "spin–orbit": 0.0}, "dissociation_energy_of_cyclohexene⁺_into_these_in_ωB97M-V_eV": 8.35}, {"dissociative attachment": "e⁻ + cyclohexene → C6H9⁻ (from the SMILES [CH]1C=CCCC1) + H", "eV": {"ωB97M-V": 3.33, "PBE0-D3(BJ)": 3.25, "r²SCAN-D4": 3.19, "B2GP-PLYP-D3(BJ)": 3.28, "CCSD(T)": 3.34}, "agreement": "They agree on its sign, and span 0.15 eV (5% of ωB97M-V's).", "of_which_eV": {"zero-point": -0.47, "spin–orbit": 0.0}}, {"dissociative attachment": "e⁻ + cyclohexene → C6H9 (SMILES [CH]1C=CCCC1) + H⁻", "eV": {"ωB97M-V": 2.77, "PBE0-D3(BJ)": 2.76, "r²SCAN-D4": 2.56, "B2GP-PLYP-D3(BJ)": 2.98, "CCSD(T)": 2.85}, "agreement": "They agree on its sign, and span 0.42 eV (15% of ωB97M-V's).", "of_which_eV": {"zero-point": -0.38, "spin–orbit": 0.0}}, {"ion pair": "e⁻ + cyclohexene → C6H9⁺ (from the SMILES [CH]1C=CCCC1) + H⁻ + e⁻", "eV": {"ωB97M-V": 9.66, "PBE0-D3(BJ)": 9.75, "r²SCAN-D4": 9.62, "B2GP-PLYP-D3(BJ)": 9.85, "CCSD(T)": 9.88}, "agreement": "They agree on its sign, and span 0.26 eV (3% of ωB97M-V's).", "of_which_eV": {"zero-point": -0.35, "spin–orbit": 0.0}}]}], "notes": ["In ωB97M-V the lowest dissociative ionisation here is e⁻ + cyclohexene → C6H9⁺ (from the SMILES [CH]1C=CCCC1) + H + 2 e⁻, at 10.42 eV. It's the lowest in the other methods too.", "In ωB97M-V the lowest dissociative attachment here is e⁻ + cyclohexene → C6H9 (SMILES [CH]1C=CCCC1) + H⁻, at 2.77 eV. It's the lowest in the other methods too."]}, "structures": [{"species": "cyclohexene", "spin": "singlet", "starts_relaxed": {"by the learned potential": 16, "by DFT": 1}, "in_ωB97X-D3(BJ)": {"parts": [{"part": "CH", "count": 1, "distances_Å": {"C–C": 1.51, "C–H": 1.097}, "Hirshfeld_charge_e": -0.02}, {"part": "CH", "count": 1, "distances_Å": {"C–C": [1.337, 1.51], "C–H": 1.097}, "Hirshfeld_charge_e": -0.02}, {"part": "CH2", "count": 1, "distances_Å": {"C–H": [1.104, 1.107]}, "Hirshfeld_charge_e": 0.01}, {"part": "CH2", "count": 3, "distances_Å": {"C–C": 1.532, "C–H": [1.102, 1.105]}, "Hirshfeld_charge_e": 0.01}], "zero_point_energy_eV": 4.019, "atoms_Å": "C 0.000 0.000 0.000; C -0.831 1.018 -0.245; C -2.331 0.865 -0.327; C -2.749 -0.603 -0.448; C -1.972 -1.472 0.543; C -0.468 -1.412 0.255; H 1.081 0.184 0.022; H -0.419 2.023 -0.399; H -2.792 1.319 0.571; H -2.716 1.447 -1.183; H -2.542 -0.956 -1.475; H -3.835 -0.706 -0.291; H -2.326 -2.515 0.511; H -2.160 -1.103 1.568; H -0.224 -2.039 -0.623; H 0.102 -1.845 1.096"}}, {"species": "cyclohexene⁺", "spin": "doublet", "⟨S²⟩_in_ωB97M-V": 0.75, "starts_relaxed": {"by the learned potential": 24, "by DFT": 2}, "in_ωB97X-D3(BJ)": {"parts": [{"part": "CH", "count": 1, "distances_Å": {"C–C": 1.465, "C–H": 1.098}, "Hirshfeld_charge_e": 0.25, "Hirshfeld_spin": 0.37}, {"part": "CH", "count": 1, "distances_Å": {"C–C": [1.415, 1.465], "C–H": 1.098}, "Hirshfeld_charge_e": 0.25, "Hirshfeld_spin": 0.37}, {"part": "CH2", "count": 1, "distances_Å": {"C–H": [1.106, 1.12]}, "Hirshfeld_charge_e": 0.17, "Hirshfeld_spin": 0.12}, {"part": "CH2", "count": 2, "distances_Å": {"C–C": 1.53, "C–H": [1.099, 1.103]}, "Hirshfeld_charge_e": 0.08, "Hirshfeld_spin": 0.01}, {"part": "CH2", "count": 1, "distances_Å": {"C–C": 1.53, "C–H": [1.106, 1.12]}, "Hirshfeld_charge_e": 0.17, "Hirshfeld_spin": 0.12}], "zero_point_energy_eV": 3.93, "atoms_Å": "C 0.000 0.000 0.000; C -0.876 1.077 -0.275; C -2.322 0.882 -0.399; C -2.774 -0.578 -0.473; C -2.007 -1.437 0.535; C -0.499 -1.346 0.292; H 1.083 0.178 -0.039; H -0.456 2.087 -0.369; H -2.728 1.393 0.511; H -2.714 1.521 -1.214; H -2.606 -0.955 -1.497; H -3.856 -0.637 -0.293; H -2.327 -2.487 0.475; H -2.227 -1.101 1.563; H -0.192 -1.934 -0.610; H 0.117 -1.806 1.087"}}], "run_times": ["search over shapes, conformers and spins, with the learned potential OrbMol-v2, 2 runs (15 to 16 atoms): 17 to 19 s each on 4 vCPUs (AMD EPYC).", "ωB97X-D3(BJ) relaxations of a neutral species, with its vibrations, and its single points in four functionals and with spin–orbit coupling, and its ions at that structure, its Hartree–Fock orbitals and its dipole in small fields, in PySCF, 2 runs (15 to 16 atoms): 337 to 415 s each on 8 vCPUs (AMD EPYC).", "CCSD(T) in a quadruple-zeta basis, in PySCF, 9 runs (15 to 16 atoms): 144 to 1,311 s each on 16 vCPUs (AMD EPYC).", "search over the ions' shapes, conformers and spins, with the learned potential OrbMol-v2, 2 runs (15 to 16 atoms): 41 to 62 s each on 4 vCPUs (AMD EPYC).", "ωB97X-D3(BJ) relaxations of a cation, with its vibrations, and its single points in four functionals and with spin–orbit coupling, in PySCF, 2 runs (15 to 16 atoms): 158 to 335 s each on 8 vCPUs (AMD EPYC).", "ωB97X-D3(BJ) relaxations of an anion, in PySCF (16 atoms): 76 s on 8 vCPUs (AMD EPYC).", "ωB97X-D3(BJ) relaxations of an anion, with its vibrations, and its single points in four functionals and with spin–orbit coupling, in PySCF (15 atoms): 260 s on 8 vCPUs (AMD EPYC).", "ωB97X-D3(BJ) relaxations of a neutral species, with its vibrations, and its single points in four functionals and with spin–orbit coupling, and its ions at that structure, its Hartree–Fock orbitals and its dipole in small fields, in PySCF (1 atoms): 6 s on 4 vCPUs (AMD EPYC).", "CCSD(T) in a quadruple-zeta basis, in PySCF, 3 runs (1 atoms): 4 s each on 4 vCPUs (AMD EPYC).", "ωB97X-D3(BJ) relaxations of a cation, with its vibrations, and its single points in four functionals and with spin–orbit coupling, in PySCF (1 atoms): 4 s on 4 vCPUs (AMD EPYC).", "ωB97X-D3(BJ) relaxations of an anion, with its vibrations, and its single points in four functionals and with spin–orbit coupling, in PySCF (1 atoms): 4 s on 4 vCPUs (AMD EPYC)."]}